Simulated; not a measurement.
{"property": "binding of a point defect to a dislocation", "host": "CdTe", "host_structure": "zinc-blende", "dislocation": "perfect screw dislocation", "burgers_vector": "1/2⟨110⟩, 4.64 Å long", "line": "⟨110⟩", "form": "shuffle set, in the middle of a six-membered ring (rings as seen along the line)", "defect": "interstitial H", "series": ["Interstitials at the perfect screw dislocation (shuffle set) in CdTe, by defect", "Interstitial H at the dislocations of CdTe, by dislocation"], "definition": "The defect's energy in the perfect crystal less that at its best place found at the core, each over the same cell without it, so that a positive value means attraction. The defect is defined by the atoms added and removed, and may take any shape. The main value has the Fermi level at the middle of each method's own gap, and on each side the charge that HSE06 makes stable there, among those found. The cores' own bands keep their filling.", "cell": "A periodic cell of 576 atoms, 18.5 Å long along the line, has two straight dislocations of opposite sign. Each lies 23 Å from the nearest other, and the cell was strained to cancel its mean stress, except along the line. They were begun undissociated, and the cell is too small for widely split partials. One dislocation takes the defect.", "method": "Plane-wave PAW DFT in our DFT code, at 0 K, with no vibrations or spin–orbit coupling. Every run has a cutoff of 330 eV (the middle of its fade, and below the program's default for many elements), with our DFT code's larger frozen core for Cd and Te, and Gaussian smearing of 0.01 eV. r²SCAN relaxed the structures, at its own lattice. The values in HSE06 and a dielectric-dependent r²SCAN hybrid (13.3% exact exchange, which is 1/ε∞ in r²SCAN) are single points on those. Each supercell's energy follows our DFT code's search for lower electronic states, magnetic ones included. The reference is a perfect supercell of 576 atoms with the same length along the line. Forces are under 0.02 eV/Å, at the k-point (¼, ¼, ¼). Charged cells have Kumagai and Oba's correction, with r²SCAN's static permittivity (a mean of 10.7), and the two cells are aligned by the potential at the atoms farthest from the cores. A charge counts only where our own test finds its carriers bound to the defect, and not spread through the cell or along a core. A carrier that only a hybrid's own relaxation would trap is missed.", "search": "At the core the learned potential PET-MAD made 96 relaxations, from unlike hollows and other places and from random leaps. At each charge of the main search another learned potential relaxed 76 starts. DFT relaxed 17 structures: the lowest of those, and at other charges its own lowest. The perfect crystal was searched likewise, with 14 in DFT.", "known_errors": "This kind of calculation missed its small check against measurements. In Si, r²SCAN binds neutral O 44% and neutral B 90% more strongly than measured, and neutral Au 53% more weakly, though measurements average over sites. A weaker check of sites, mostly against images of nitride alloys, passed with 9 of 10: in eight cases in GaN, AlN and diamond (four from one experiment) r²SCAN puts the solute on the observed side of the core, as its size alone would, and in GaN it picks the dislocation that gathers more Al, but not the one that gathers more Mg. Binding energies in other hosts, and the charge levels, are unchecked. In 15 repeats, a cell with 1.8 times the atoms changed r²SCAN's binding by 0.025 eV (3%) on average, and by up to 0.08 eV (20%) for a charged dopant in GaAs. In 5, a longer line changed it by 0.016 eV (1%) on average. In 29 random cases, two searches from different seeds, one twice as wide and neither with exchanges of atoms, gave main values within 0.05 eV in 25. For a vacancy and an interstitial in SiC they differed by 0.6 and 0.7 eV (19 and 66%). In 6 cases the energy at some charge differed by over 0.1 eV, so the other charges and the levels are less sure. On 67 bindings in 14 semiconductors, r²SCAN in VASP differed by 0.024 eV (2%) on average, and at most by 0.18 eV (43%), for Cu in InP. That leaves out five in which VASP ended in another spin state, and those in which it gave no value. In 58 tests of r²SCAN, PBEsol and RPBE on small cells, these settings gave forces within 0.5% of those at 600 eV with the default cores.", "doubts": ["Some of these results are doubtful; see the notes after them."], "charge": {"at_the_core": 1, "in_the_perfect_crystal": 1}, "binding_energy_eV": {"r²SCAN": 0.52, "HSE06": 0.61, "dielectric-dependent r²SCAN hybrid": 0.6}, "agreement": "All find attraction. They span 0.09 eV, or 16% of their mean size.", "by_charge": {"+3": {"r²SCAN at the core": "leaves holes in a band", "r²SCAN in the perfect crystal": "leaves holes in a band"}, "+1": {"r²SCAN at the core": "1 Te at 1.66 Å, 0.0 μB", "r²SCAN in the perfect crystal": "1 Te at 1.67 Å, 0.0 μB", "binding_eV": {"r²SCAN": 0.52, "HSE06": 0.61}}, "0": {"r²SCAN at the core": "2 Cd at 1.81–1.82 Å, 1.0 μB, and metastable, as freeing carriers to a band gains 0.13 eV", "r²SCAN in the perfect crystal": "1 Cd at 1.95 Å, 1.0 μB, and metastable, as freeing carriers to a band gains 0.38 eV"}, "−1": {"r²SCAN at the core": "2 Cd at 1.80–1.87 Å, 0.0 μB", "r²SCAN in the perfect crystal": "2 Cd at 1.95–1.96 Å, 0.0 μB", "binding_eV": {"r²SCAN": 0.88, "HSE06": 1.03}}, "−3": {"r²SCAN at the core": "leaves electrons in a band", "r²SCAN in the perfect crystal": "leaves electrons in a band"}}, "charge_levels": {"about": "Transitions between the charges that count, in eV above the perfect crystal's valence edge, so with no shallow, hydrogen-like ones. HSE06 has only the charges that r²SCAN makes stable, or nearly so, in or near its gap, at the core or in the crystal. The core's are given only within the window in which the clean core stays neutral, as judged by the clean array's bands and by opening a bond to trap two carriers. Here it's narrowed by a deeper trap, which separate runs found by relaxing a guest's charged form without the guest.", "r²SCAN": {"crystal's_gap": 1.17, "in_the_perfect_crystal": {"+1/−1": 1.01}, "window": [0.12, 1.07], "at_the_core": {"+1/−1": 0.83}, "binding_eV_with_the_Fermi_level_at_the_window's_ends": [0.52, 0.88]}, "HSE06": {"crystal's_gap": 1.52, "in_the_perfect_crystal": {"+1/−1": 1.34}, "window": [0.25, 1.41], "at_the_core": {"+1/−1": 1.13}, "binding_eV_with_the_Fermi_level_at_the_window's_ends": [0.61, 1.03]}}, "by_place": {"about": "r²SCAN's binding at each unlike place that it relaxed, with the charge +1 there and in the perfect crystal.", "columns": ["x from the core's middle (Å)", "y", "the clean site's volume (% over the crystal's)", "nearest atoms", "binding (eV)"], "rows": [[2.2, -1.8, -1.4, "1 Te at 1.66 Å", 0.52], [2.3, -1.9, -1.4, "1 Te at 1.67 Å", 0.49], [-0.8, -1.8, -0.8, "1 Te at 1.68 Å", 0.4], [-1.7, 2.5, -1.0, "1 Te at 1.67 Å", 0.38], [1.2, 0.7, -1.1, "1 Te at 1.67 Å", 0.37], [3.7, -2.7, -1.4, "1 Te at 1.66 Å", 0.37], [-2.7, -1.0, -0.5, "2 Cd at 1.80–1.91 Å", -0.4]]}, "structures_in_r²SCAN": {"about": "Of the main states. Atoms are given in Å from the guest, with z along the line, and at the core y normal to {111}. The crystal's nearest neighbours are 2.84 Å apart. An interstitial's clean site is the six nearest atoms of the clean cell. A Löwdin charge depends on its basis, and suits only a comparison of the two places.", "clean_core": {"period_ang": 4.64, "in_9.27_ang_of_line": {"rings_of_3_4_5_or_7_atoms": {}, "atoms_without_their_four_usual_neighbours": {}}, "shortest_and_longest_bonds_ang": {"Cd–Te": [2.8, 3.01]}, "least_and_greatest_bond_angle_deg": [89, 134]}, "at_the_core": {"ang_from_the_core's_middle": 2.8, "clean_site's_Voronoi_volume_percent_over_the_crystal's": -1.4, "electron's_potential_energy_at_the_clean_site_over_the_far_atoms'_eV": -0.01, "nearest_atoms": "1 Te at 1.66 Å", "host_atoms_that_moved_over_0.3_bonds": 3, "Lowdin_charge_e": 0.01, "moment_added_to_the_cell_muB": 0.0, "charge_correction_eV": 0.05, "atoms": ["H 0.00 0.00 0.00", "Te 0.82 -0.29 -1.42", "Te -2.99 0.00 0.14", "Cd -1.66 0.90 2.45", "Cd 0.67 -3.18 -1.43", "Cd 3.41 0.88 -0.75", "Cd -0.97 0.94 -3.44", "Te 0.70 -0.12 3.68", "Te -0.98 3.50 -2.11", "Cd -3.29 -2.80 0.48", "Cd 0.66 -2.92 3.30", "Te 1.99 -3.89 0.97", "Te -1.08 3.69 2.68", "Te 3.03 3.62 -0.10", "Te -2.06 -3.81 -1.89", "Te 4.64 -0.14 1.55"]}, "in_the_perfect_crystal": {"nearest_atoms": "1 Te at 1.67 Å", "host_atoms_that_moved_over_0.3_bonds": 0, "Lowdin_charge_e": -0.06, "moment_added_to_the_cell_muB": 0.0, "charge_correction_eV": 0.06, "atoms": ["H 0.00 0.00 0.00", "Te 0.01 1.67 -0.01", "Cd 0.01 -2.35 -0.02", "Cd -1.43 2.28 2.47", "Cd -1.43 2.28 -2.50", "Cd 2.89 2.27 -0.02", "Te -2.75 -2.58 -0.02", "Te 1.39 -2.58 2.37", "Te 1.39 -2.58 -2.40", "Te 0.02 1.24 4.64", "Te -4.03 1.24 2.30", "Te -4.03 1.24 -2.34", "Te 4.04 1.23 2.32", "Te 0.02 1.23 -4.67", "Te 4.04 1.23 -2.36", "Cd -0.03 -1.60 4.66", "Cd -4.02 -1.60 2.36", "Cd 4.09 -1.60 2.29", "Cd -4.03 -1.60 -2.39", "Cd -0.03 -1.61 -4.69", "Cd 4.09 -1.60 -2.32"]}}, "notes_on_the_results": {"doubts": ["Atoms over two bonds from the defect moved by up to 1.0 Å, so the core has shifted or been rebuilt, and the value holds for one defect in each 19 Å of line."]}, "run_times": ["r²SCAN relaxation of the host alone in the dipole's cell, with a search for lower electronic states, in our DFT code (576 atoms): 68 s on one H100.", "a search of a defect's sites and shapes, with the learned potential PET-MAD, 2 runs (576 atoms): 201 to 445 s each on 16 vCPUs (AMD EPYC, Intel Xeon).", "r²SCAN relaxation of the defect in the dipole's cell, with a search for lower electronic states, in our DFT code, 17 runs (577 atoms): 72 to 195 s each on one H100.", "relaxations with a learned potential, and not DFT, 10 runs (577 atoms): 17 to 41 s each on one shared H100.", "r²SCAN relaxation of the host after the guest has left, in the dipole's cell, with a search for lower electronic states, in our DFT code, 6 runs (576 atoms): 78 to 87 s each on one H100.", "HSE06 single point of the defect in the dipole's cell, with a search for lower electronic states, in our DFT code, 2 runs (577 atoms): 179 to 182 s each on one H100.", "HSE06 single point of the host alone in the dipole's cell, with a search for lower electronic states, in our DFT code (576 atoms): 155 s on one H100.", "r²SCAN relaxation of carriers that the clean core traps, in the dipole's cell, with a search for lower electronic states, in our DFT code (576 atoms): 76 s on one H100.", "r²SCAN relaxation of carriers that the clean core traps, in the dipole's cell, with a search for lower electronic states, in our DFT code (576 atoms): 81 s on one H200.", "dielectric-dependent r²SCAN hybrid single point of the defect in the dipole's cell, with a search for lower electronic states, in our DFT code (577 atoms): 247 s on one H100.", "dielectric-dependent r²SCAN hybrid single point of the host alone in the dipole's cell, with a search for lower electronic states, in our DFT code (576 atoms): 225 s on one H100.", "r²SCAN relaxation of the host alone in the perfect supercell, with a search for lower electronic states, in our DFT code (576 atoms): 61 s on one H100.", "r²SCAN relaxation of the defect in the perfect supercell, with a search for lower electronic states, in our DFT code, 14 runs (577 atoms): 69 to 176 s each on one H100.", "HSE06 single point of the defect in the perfect supercell, with a search for lower electronic states, in our DFT code, 2 runs (577 atoms): 178 to 185 s each on one H100.", "HSE06 single point of the host alone in the perfect supercell, with a search for lower electronic states, in our DFT code (576 atoms): 135 s on one H200.", "dielectric-dependent r²SCAN hybrid single point of the defect in the perfect supercell, with a search for lower electronic states, in our DFT code (577 atoms): 253 s on one H100.", "dielectric-dependent r²SCAN hybrid single point of the host alone in the perfect supercell, with a search for lower electronic states, in our DFT code (576 atoms): 201 s on one H200."]}